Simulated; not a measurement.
{"formula": "Sr3MgRu2O9", "space_group": "P-3m1", "property": "electric field gradients and quadrupole couplings", "method": {"name": "r²SCAN", "program": "dft", "known_error": "In our tests on 74 crystals, none a known magnet or with a U, 83 quadrupole couplings lay typically 10% from the measured ones, but small ones can be far off, and in four salts with nearly degenerate d orbitals Fe's Mössbauer splittings were mostly 1.6 to 3 times too large."}, "notes": ["The gradients are for atoms at rest. Vzz is the tensor's principal value of largest size. A coupling is the size of eQVzz/h, for the isotope's tabulated quadrupole moment Q (Stone, IAEA, INDC(NDS)-0833, 2021). A site's number counts its element's sites in the structure's order.", "The gradients are those of the magnetic state, whose order, uneven filling of the orbitals or slight distortion can give a site a gradient or an asymmetry that the structure's symmetry forbids. Where it makes a site's atoms differ, the largest is given. An NQR line leaves out the hyperfine field of that order, which would split it.", "The remaining notes are on the crystal's structure and ground state.", "r²SCAN can choose the wrong magnetic order, or give one to a crystal that really has none."], "caution": "The crystal's structure or ground state is in some doubt; see the notes after the results.", "values": {"sites": {"Sr1": {"Vzz_1e21_V_per_m2": -1.01, "asymmetry": 0.0, "isotope": "87Sr", "quadrupole_coupling_size_MHz": 7.46, "highest_NQR_line_MHz": 1.24}, "Sr2": {"Vzz_1e21_V_per_m2": 0.61, "asymmetry": 0.0, "isotope": "87Sr", "quadrupole_coupling_size_MHz": 4.51, "highest_NQR_line_MHz": 0.752}, "Mg": {"Vzz_1e21_V_per_m2": 0.0}, "Ru": {"Vzz_1e21_V_per_m2": -0.54, "asymmetry": 0.0, "isotope": "101Ru", "quadrupole_coupling_size_MHz": 5.95, "highest_NQR_line_MHz": 1.79}, "O1": {"Vzz_1e21_V_per_m2": 8.74, "asymmetry": 0.0, "isotope": "17O", "quadrupole_coupling_size_MHz": 5.41, "highest_NQR_line_MHz": 1.62}, "O2": {"Vzz_1e21_V_per_m2": 7.17, "asymmetry": 0.02, "isotope": "17O", "quadrupole_coupling_size_MHz": 4.44, "highest_NQR_line_MHz": 1.33}}}, "structure": {"cell": {"a": 5.562, "c": 6.815}, "sites": [["Sr", "1a", 0, 0, 0], ["Sr", "2d", "1/3", "2/3", 0.3371], ["Mg", "1b", 0, 0, 0.5], ["Ru", "2d", "1/3", "2/3", 0.8288], ["O", "3e", 0.5, 0, 0], ["O", "6i", 0.1713, 0.8287, 0.6727]], "relaxed_in": "r²SCAN", "starting_structure": "a calculated one from the Alexandria database"}, "ground_state": {"method": "r²SCAN", "program": "dft", "energy_above_hull_meV_per_atom": 0, "magnetic_order": "antiferromagnetic"}, "notes_on_the_results": {"notes": ["At Mg, Vzz is under 0.005 in size, and is counted as zero.", "The remaining notes are on the crystal's structure and ground state.", "Without a U, the gap in r²SCAN of a compound with moments on an open d shell can be several times too narrow.", "The ground state leaves out spin–orbit coupling, which is strong on Ru, and can change or remove the moments, and with them the order and any gap."]}, "run_times": {"this_property": ["r²SCAN single point with electric field gradients (15 atoms, 288 k-points, spin-polarised): 12 s on 16 vCPUs (AMD EPYC)."]}}